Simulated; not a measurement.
{"formula": "Rb2TbYS4", "space_group": "P2/m", "property": "refractive index and optical absorption", "method": {"name": "r²SCAN+rVV10 by independent particles, moved to HSE06's gap, without excitons, local fields, phonons or spin–orbit coupling", "program": "our DFT code", "known_error": "We have no test with 4f electrons held in the core, and in our tests on 54 other crystals with direct gaps over 1.2 eV, it missed the refractive index measured below the gap by 3% on average."}, "notes": ["The 4f electrons of Tb are held in the core, so every transition from or to them is missing, and the real crystal can absorb light below these onsets.", "The onsets share the error of HSE06's gap. In our tests on six semiconductors with 4f electrons in the core, HSE06's gap was narrower than the measured one, mostly an edge of absorption, by 0.35 eV on average and by up to 0.6.", "The remaining notes are on the crystal's structure and ground state.", "Tb is calculated as trivalent, with its 4f electrons held in the core, so their moment and levels are left out. Its PAW file is pslibrary's, regenerated with an added f projector that was set by agreement with VASP.", "The gap in r²SCAN+rVV10 is usually too narrow, but the 4f levels that are left out, above all Pr's and Tb's, can really lie inside a wide gap, and make the real one narrower still."], "values": {"refractive_index_at_long_wavelengths": 2.15, "electronic_permittivity": 4.61, "refractive_index_at_589_nm": 2.25, "refractive_index_at_589_nm_by_polarisation": {"perpendicular to the ab plane": 2.17, "along a": 2.28, "along b": 2.28}, "birefringence_at_long_wavelengths": 0.084, "birefringence_at_589_nm": 0.106, "abbe_number": 15, "onset_of_direct_absorption_at_1_per_μm_eV": 3.84, "onset_above_band_gap_eV": 0.63, "onset_of_direct_absorption_at_10_per_μm_eV": 3.92, "direct_absorption_at_589_nm_per_μm": 0, "efficiency_of_an_ideal_solar_cell_0.5_μm_thick_by_direct_absorption_percent": 0.2}, "structure": {"cell": {"a": 7.019, "b": 4.052, "c": 7.962, "beta": 107.09}, "sites": [["Rb", "1a", 0, 0, 0], ["Rb", "1e", 0.5, 0.5, 0], ["Tb", "1f", 0, 0.5, 0.5], ["Y", "1g", 0.5, 0, 0.5], ["S", "2m", 0.2321, 0, 0.6945], ["S", "2n", 0.2693, 0.5, 0.3058]], "relaxed_in": "r²SCAN+rVV10", "starting_structure": "a calculated one from the Alexandria database"}, "ground_state": {"method": "r²SCAN+rVV10", "program": "our DFT code", "energy_above_hull_meV_per_atom": 0, "magnetic_order_without_4f_moments": "none"}, "notes_on_the_results": {"notes": ["Every transition is moved up by 0.60 eV, which makes the least direct gap 3.22 eV, as in HSE06. That is also its band gap, to within 0.02 eV.", "The transition across r²SCAN+rVV10's least direct gap, at Γ, is forbidden or nearly so: its Kane energy 2|p|²/m is under 0.01 eV. The first transition at that point whose mean Kane energy is 1 eV or more lies 0.66 eV higher.", "Direct absorption that is under 1 per μm, but can still matter in a thick piece, begins at the least direct gap of 3.22 eV.", "The polarisations' onsets lie close together: their spread, from where one reaches 1 per μm to where all do, is 0.01 eV.", "Up to 10 eV, the mean ε₂, smoothed by 0.1 eV, has peaks of 6.7 at 4.6 eV, 7.4 at 7.0 eV and 7.1 at 8.1 eV."]}, "run_times": {"this_property": ["Our DFT code, HSE06 single point with band energies (8 atoms, 50 k-points, bands at 6 k-points): 84 s on 16 vCPUs (Intel Xeon).", "Our DFT code, r²SCAN+rVV10 single point with independent-particle optics (8 atoms, 80 k-points, 82 bands, k·p interpolation between the k-points): 25 s on 4 vCPUs (AMD EPYC).", "Our DFT code, r²SCAN+rVV10 single point with independent-particle optics (8 atoms, 80 k-points, 1 k-point for the optics, 28 empty bands): 13 s on 4 vCPUs (AMD EPYC).", "Together these used 25 vCPU-minutes."]}}